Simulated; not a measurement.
{"formula": "Ba3Pd2Cu", "space_group": "Pnma", "property": "relaxed structure and formation energy", "method": {"name": "r²SCAN", "program": "dft", "known_error": "On alloys and other crystals with few anions or none in our tests, it missed measured formation enthalpies by 0.05 eV per atom and volumes by 1.5% on average. Its competing phases and elements may have used any of our builds. Put on one zero, their energies agreed within 0.13 meV per atom in nine of ten, but about one magnetic run in fifty ended in another state."}, "notes": ["A learned potential took the relaxation's first steps, and DFT finished it. No distortion of lower symmetry was looked for, except any that an order of spins or orbitals brings, so the crystal may be unstable against one.", "The hull is built from a list of measured and predicted phases of these elements, in the same method. Most of those were relaxed by a learned potential and then loosely by DFT, which in a few left the potential's cell as it was.", "In our tests the cohesive energies of 22 transition metals missed by 0.4 eV per atom on average, and a compound carries its elements' errors in proportion.", "The states at the Fermi level are averaged over about 0.1 eV.", "A label such as Ba1 counts that element's sites, in the structure's order.", "The formation energy is relative to bcc Ba, fcc Pd (ferromagnetic in r²SCAN, unlike the real metal; the moments lower that metal by about 10 meV per Pd atom) and fcc Cu.", "Our list of phases has no other structure of this formula, so none was compared."], "structure": {"cell": {"a": 12.694, "b": 4.574, "c": 12.982}, "sites": [["Ba", "4c", 0.0608, 0.25, 0.1242], ["Ba", "4c", 0.2049, 0.25, 0.8046], ["Ba", "4c", 0.3817, 0.25, 0.0535], ["Pd", "4c", 0.3003, 0.25, 0.4764], ["Pd", "4c", 0.4619, 0.25, 0.8187], ["Cu", "4c", 0.1252, 0.25, 0.3665]], "relaxed_in": "r²SCAN", "before_relaxation": {"source": "a calculated one from the Alexandria database", "space_group": "Pnma", "cell": {"a": 12.837, "b": 4.617, "c": 13.133}, "sites": [["Ba", "4c", 0.0604, 0.25, 0.1247], ["Ba", "4c", 0.2054, 0.25, 0.8045], ["Ba", "4c", 0.3815, 0.25, 0.0543], ["Pd", "4c", 0.302, 0.25, 0.4793], ["Pd", "4c", 0.4626, 0.25, 0.8178], ["Cu", "4c", 0.1259, 0.25, 0.3688]]}}, "values": {"formation_energy_eV_per_atom": -0.396, "energy_above_hull_meV_per_atom": 26, "cohesive_energy_eV_per_atom": 3.43, "band_gap_eV": 0.0, "states_at_fermi_level_per_eV_per_atom": 0.65, "unenhanced_sommerfeld_coefficient_mJ_per_K2_per_mol_of_atoms": 1.53, "density_g_per_cm3": 6.07, "volume_Å3_per_atom": 31.41, "magnetic_order": "none", "dimensions_of_bonding": 3, "is_polar": false, "nearest_neighbours_Å": {"Pd–Cu": 2.62, "Ba–Pd": 3.2, "Ba–Cu": 3.25}, "neighbours": {"Ba1": "1 Cu at 3.25 Å, 5 Pd (2 at 3.42, 2 at 3.47 and 1 at 3.55 Å) and 5 Ba (3 at 4.18 and 2 at 4.24 Å)", "Ba2": "4 Pd (2 at 3.20, 1 at 3.27 and 1 at 3.47 Å), 2 Cu at 3.25 Å and 5 Ba (1 at 3.93, 2 at 4.13 and 2 at 4.18 Å)", "Ba3": "5 Pd (1 at 3.21, 2 at 3.40 and 2 at 3.45 Å), 3 Cu (1 at 3.26 and 2 at 3.34 Å) and 6 Ba at 3.93 to 4.18 Å", "Pd1": "1 Cu at 2.64 Å and 7 Ba at 3.20 to 3.55 Å", "Pd2": "2 Cu at 2.62 Å (122° apart) and 7 Ba at 3.21 to 3.47 Å", "Cu": "3 Pd (2 at 2.62 and 1 at 2.64 Å) and 6 Ba (3 at 3.25, 1 at 3.26 and 2 at 3.34 Å)"}, "lowest_mixture_of_other_formulas": [{"formula": "Ba2Pd", "space_group": "R3m", "share_of_atoms": 0.5, "formation_energy_eV_per_atom": -0.452, "structure_is_from": "OQMD"}, {"formula": "BaPd", "space_group": "P6_3/mmc", "share_of_atoms": 0.333, "formation_energy_eV_per_atom": -0.589, "structure_is_from": "the Materials Project"}, {"formula": "Cu", "share_of_atoms": 0.167}], "energy_above_that_mixture_meV_per_atom": 26}, "notes_on_the_results": {"notes": ["The relaxed crystal is itself among the listed phases, one from Alexandria.", "No lower state came from starting with parallel or opposed spins. The first, coarse run had moments, which died in the relaxation."]}, "run_times": {"relaxation_and_ground_state": ["The learned potential PET-MAD, first guess at the structure, which DFT may not use (24 atoms): 13 s on 4 vCPUs (Intel Xeon).", "r²SCAN single point, 2 runs (24 atoms): 51 s (40 k-points, light settings) and 57 s (12 k-points, spin-polarised) on 4 vCPUs (Intel Xeon).", "r²SCAN single point, 14 runs: from 19 s (24 atoms, 48 k-points, light settings) to 87 s (48 atoms, 24 k-points, spin-polarised, light settings) on 16 vCPUs (Intel Xeon), summing to 9.4 min.", "r²SCAN relaxation (24 atoms, 48 k-points, spin-polarised, 5 steps): 90 s on 16 vCPUs (Intel Xeon).", "r²SCAN single point with band energies (24 atoms, 81 k-points, bands at 81 k-points): 65 s on 16 vCPUs (Intel Xeon).", "Together these used 3.3 vCPU-hours."]}}